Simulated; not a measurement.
{"material": "amorphous SiO₂/largely crystalline HfO₂ with an oxide layer of 50% Tc and 50% Y, at 3.6×10¹⁴ cations/cm²", "family": "thinner and thicker dipole layers between amorphous silica and largely crystalline hafnia", "design": {"dopant": "Tc", "codopant": "Y", "share": 50, "cations": 4}, "added_cations_1e14_per_cm2": {"Tc": 1.81, "Y": 1.81}, "method": "Learned potentials made this structure. NEP89 quenched the two films, and PET-MAD relaxed them, and then, with every mass set to 25 u, melted the middle of the stack at 5000 K, held it at 3200 K for 4.5 ps, cooled it to 1400 K in 9 ps and then to 100 K, and relaxed it. r²SCAN at 500 eV (PAW, Γ point, dipole correction) then relaxed it for up to 12 steps, towards 0.12 eV/Å. Atoms tagged 0 stayed where the potentials put them, and those tagged 2 moved as one body. The undoped stacks' and crystalline oxides' values were calculated beforehand in the DFT code, with the same PAW files. A threshold shift is the vacuum step of a blank, which is the same stack with a layer of HfO₂, less this stack's. In trials with Tc alone, at eight cations a cell, no chain of bonds joined the silica to the hafnia in 8 of 11 cells. The shift of such a cell is that of two separate faces with the oxide between them, and not of a bonded gate stack. The blank's layer has as many cations as this one. What HSE06 adds to the blank is taken from a blank with eight. No cell was tested for whether bonds still join the silica to the hafnia.", "check_against_measurements": "At this dose the method failed its check. With La, Al and Y, mean shifts from the blank were 0.165 V off, where predicting no shift gives 0.166, though the three came out in the measured order. From the stack with no layer, which wasn't the check's zero, they were 0.05 V off. The measured values were interpolated or scaled from other doses, and the other elements and quantities are unchecked at this one. No measured shift was compared for Tc. Measured with Y alone, in other stacks: −0.14 V for 0.1 nm of its oxide, and −0.22 V for 0.7 nm (Zheng et al., IEEE Transactions on Electron Devices, 2022).", "limits": "There is no silicon channel, gate metal or fixed charge, and the layer was put at the interface by hand. The potentials have no explicit long-range electrostatics. PET-MAD's energies favour large dipoles more than r²SCAN's do, so it probably exaggerates differences between layers. The slab's free faces can set its gap. The melt's height is fixed by an assumed volume for each oxide, which the added thickness mostly repeats.", "note": "This is one small glass. Its step scatters from glass to glass by 0.6 to 1.2 V, depending on the layer, so only the mean of many is a prediction. A state's shares are as the DFT code divides it among the atoms, and another division would give other shares.", "zero_of_the_shifts": "The blank only adds HfO₂ to HfO₂, which should shift nothing, yet its vacuum step lies 0.21 ± 0.05 V from that of the stack with no layer, for an unknown cause. So the zero of these shifts is unsure by about that much, and those from the blank were mostly more negative than the measured ones.", "threshold_shift_of_all_cells_V": {"mean": -0.266, "standard_error": 0.083, "cells": 114, "mean_from_the_stack_with_no_layer": -0.044}, "r2SCAN": {"vacuum_step_hafnia_less_silica_eV": -0.366, "slab_gap_eV": 1.272, "highest_filled_state_shares": {"O": 0.94, "Si": 0.0, "Hf": 0.06, "Y": 0.0, "Tc": 0.0}, "lowest_empty_state_shares": {"O": 0.47, "Si": 0.0, "Hf": 0.02, "Y": 0.01, "Tc": 0.5}, "threshold_shift_V": -0.147, "largest_force_left_eV_per_angstrom": 0.098, "dopants": {"Tc": {"effective_coordination_number": 4.22, "oxygen_bond_angstrom": 1.741, "share_of_its_oxygens_on_Si": 0.11, "share_of_its_oxygens_on_Hf": 0.44}, "Y": {"effective_coordination_number": 4.97, "oxygen_bond_angstrom": 2.23, "share_of_its_oxygens_on_Si": 0.44, "share_of_its_oxygens_on_Hf": 0.44}}, "Si_O_Si_bridges": 45, "oxygens_on_one_Si": 6, "O_O_bonds": 0}, "structure_from_the_learned_potentials": {"cell_angstrom": [10.5, 10.5, 29.0], "elements": "O O O Si O O Si O O Si Si Si O O Si Si O Si O Si O Si Si Si O O Si O Si O O O Si Si O O Si O O Si O O Si O O O O O O O O O O Si O Si Si O O Si O O O O O O O O Si O O O O Hf Hf O O O O O O O O Hf Hf O O Hf O O O Hf O O O O Hf Hf O O O O Hf O Hf O O O Hf O Hf Hf O O O O O Hf Hf Hf O O O Hf Hf O O Hf O Hf O O O Hf O Hf O O O O Hf O Hf O O O O Y O O O Tc O O Y O O Tc", "tags": "01101111001111000100001000001101110101111011110100001100111001111000101021211221222121121211111111222211122221221211122112212211122222112112221111111111111111", "positions_angstrom": [[9.99, 1.163, 5.502], [6.728, 1.274, 10.943], [9.114, 6.371, 14.911], [6.334, 0.602, 7.292], [10.151, 8.271, 9.465], [9.406, 5.008, 11.918], [9.837, 3.456, 11.986], [0.374, 9.561, 11.483], [8.33, 4.993, 7.995], [7.31, 4.896, 9.259], [10.468, 1.855, 9.442], [4.084, 8.576, 9.913], [8.166, 9.487, 10.815], [0.052, 3.035, 10.571], [10.016, 8.405, 7.883], [2.273, 7.023, 7.112], [2.165, 5.665, 6.214], [8.33, 6.196, 11.772], [5.89, 4.426, 8.578], [10.462, 2.546, 6.291], [2.137, 4.033, 8.283], [7.879, 7.685, 6.069], [4.368, 3.77, 11.459], [8.198, 4.75, 6.378], [9.816, 9.944, 7.382], [5.176, 10.099, 6.74], [4.969, 8.501, 6.962], [7.59, 0.715, 6.274], [7.188, 2.79, 11.314], [7.498, 6.094, 10.347], [8.616, 7.689, 7.506], [4.022, 2.161, 11.408], [2.957, 6.311, 11.891], [9.597, 8.733, 10.903], [2.608, 6.528, 8.637], [7.782, 3.532, 10.008], [9.007, 10.452, 6.057], [3.91, 4.34, 10.011], [5.964, 3.715, 11.807], [7.712, 0.329, 10.042], [0.172, 10.338, 18.706], [3.49, 7.952, 6.518], [7.524, 6.74, 14.563], [9.327, 7.49, 11.88], [9.091, 1.09, 9.754], [4.857, 0.161, 13.064], [8.546, 9.016, 5.305], [0.276, 3.142, 13.255], [6.987, 0.029, 8.657], [0.841, 7.789, 7.161], [8.214, 6.169, 5.535], [1.482, 3.083, 5.93], [3.972, 7.347, 11.014], [4.3, 0.552, 11.635], [6.249, 7.796, 6.224], [5.566, 3.624, 7.179], [2.594, 5.102, 9.439], [7.291, 6.324, 12.993], [1.209, 0.842, 9.701], [2.477, 4.132, 6.699], [10.492, 2.224, 7.874], [8.446, 2.646, 12.31], [4.771, 9.976, 10.477], [2.511, 9.073, 9.681], [3.662, 5.33, 16.796], [5.664, 2.043, 7.492], [4.088, 3.887, 6.551], [4.992, 8.235, 8.551], [1.662, 10.104, 10.618], [6.736, 4.058, 6.131], [1.878, 5.629, 10.815], [9.41, 3.754, 5.948], [3.676, 0.359, 21.681], [8.809, 0.518, 19.457], [2.264, 5.616, 22.166], [2.349, 1.879, 20.099], [2.131, 7.449, 18.085], [8.884, 2.117, 23.646], [8.886, 9.113, 23.647], [5.285, 6.797, 18.417], [1.148, 0.366, 21.881], [6.4, 3.867, 21.881], [0.826, 9.117, 23.693], [9.349, 5.013, 16.477], [10.18, 0.365, 23.273], [0.84, 5.739, 16.078], [2.218, 7.13, 13.056], [2.264, 9.116, 22.166], [5.822, 2.95, 16.426], [8.885, 5.617, 23.648], [0.668, 1.502, 16.429], [8.638, 3.948, 19.427], [6.82, 0.482, 15.378], [7.39, 8.321, 14.838], [6.674, 5.805, 15.555], [5.384, 4.22, 18.857], [3.621, 7.454, 19.567], [3.815, 3.48, 19.638], [8.928, 7.36, 21.688], [3.634, 9.114, 23.639], [8.928, 0.361, 21.69], [0.826, 2.117, 23.694], [1.389, 9.199, 17.444], [5.132, 8.892, 19.697], [5.572, 5.155, 17.162], [6.4, 0.368, 21.88], [3.675, 3.863, 21.683], [1.147, 3.866, 21.878], [4.928, 7.366, 23.268], [7.651, 5.729, 20.038], [7.516, 9.117, 22.174], [2.262, 2.117, 22.166], [7.82, 4.403, 17.64], [6.074, 2.116, 23.694], [2.764, 5.544, 19.83], [4.875, 1.855, 19.846], [2.358, 3.401, 18.088], [4.927, 0.365, 23.266], [10.18, 3.865, 23.272], [1.227, 1.698, 18.446], [7.71, 2.193, 20.018], [1.149, 7.365, 21.88], [6.401, 7.367, 21.883], [1.9, 5.362, 17.743], [4.928, 3.866, 23.267], [6.074, 5.615, 23.695], [10.197, 8.775, 16.283], [8.282, 9.207, 16.419], [7.857, 7.766, 17.664], [7.514, 2.117, 22.173], [3.633, 2.114, 23.636], [3.635, 5.617, 23.638], [0.828, 5.615, 23.692], [10.18, 7.365, 23.272], [4.083, 1.04, 15.531], [6.943, 7.566, 19.374], [3.677, 7.362, 21.681], [9.999, 2.345, 19.152], [7.794, 9.265, 20.058], [8.925, 3.864, 21.69], [7.515, 5.617, 22.175], [6.074, 9.118, 23.694], [4.029, 0.13, 19.597], [9.711, 3.349, 15.541], [10.293, 4.912, 18.303], [1.688, 1.343, 14.146], [2.673, 0.043, 11.822], [3.048, 10.155, 14.084], [2.699, 0.195, 17.939], [9.52, 0.742, 14.369], [3.769, 4.951, 12.438], [5.607, 1.248, 16.297], [2.119, 8.868, 15.551], [5.406, 0.411, 17.776], [0.724, 7.317, 14.655], [8.126, 0.246, 17.645], [2.555, 9.112, 20.062], [0.139, 1.921, 14.763]]}, "structure_after_r2SCAN": {"cell_angstrom": [10.5, 10.5, 29.0], "elements": "O O O Si O O Si O O Si Si Si O O Si Si O Si O Si O Si Si Si O O Si O Si O O O Si Si O O Si O O Si O O Si O O O O O O O O O O Si O Si Si O O Si O O O O O O O O Si O O O O Hf Hf O O O O O O O O Hf Hf O O Hf O O O Hf O O O O Hf Hf O O O O Hf O Hf O O O Hf O Hf Hf O O O O O Hf Hf Hf O O O Hf Hf O O Hf O Hf O O O Hf O Hf O O O O Hf O Hf O O O O Y O O O Tc O O Y O O Tc", "tags": "01101111001111000100001000001101110101111011110100001100111001111000101021211221222121121211111111222211122221221211122112212211122222112112221111111111111111", "positions_angstrom": [[9.99, 1.163, 5.502], [6.766, 1.26, 10.953], [9.395, 6.22, 14.939], [6.334, 0.602, 7.292], [10.145, 8.234, 9.458], [9.598, 4.942, 11.896], [9.942, 3.355, 11.995], [0.359, 9.538, 11.452], [8.33, 4.993, 7.995], [7.31, 4.896, 9.259], [10.485, 1.805, 9.424], [4.104, 8.606, 9.897], [8.161, 9.45, 10.801], [0.11, 2.975, 10.543], [10.016, 8.405, 7.883], [2.273, 7.023, 7.112], [2.165, 5.665, 6.214], [8.454, 6.078, 11.783], [5.89, 4.426, 8.578], [10.462, 2.546, 6.291], [2.137, 4.033, 8.283], [7.879, 7.685, 6.069], [4.399, 3.76, 11.472], [8.198, 4.75, 6.378], [9.816, 9.944, 7.382], [5.176, 10.099, 6.74], [4.969, 8.501, 6.962], [7.59, 0.715, 6.274], [7.229, 2.777, 11.298], [7.555, 6.036, 10.391], [8.616, 7.689, 7.506], [4.028, 2.161, 11.473], [3.078, 6.355, 11.857], [9.587, 8.692, 10.9], [2.608, 6.528, 8.637], [7.788, 3.508, 9.972], [9.007, 10.452, 6.057], [3.907, 4.305, 10.018], [5.995, 3.697, 11.786], [7.724, 0.306, 10.044], [0.506, 9.773, 18.659], [3.49, 7.952, 6.518], [7.768, 6.34, 14.632], [9.332, 7.44, 11.862], [9.11, 1.049, 9.749], [4.816, 0.031, 13.024], [8.546, 9.016, 5.305], [0.414, 2.889, 13.183], [6.987, 0.029, 8.657], [0.841, 7.789, 7.161], [8.214, 6.169, 5.535], [1.482, 3.083, 5.93], [4.089, 7.354, 10.97], [4.251, 0.54, 11.644], [6.249, 7.796, 6.224], [5.566, 3.624, 7.179], [2.608, 5.102, 9.443], [7.466, 6.054, 13.059], [1.216, 0.767, 9.621], [2.477, 4.132, 6.699], [10.492, 2.224, 7.874], [8.487, 2.658, 12.296], [4.743, 10.032, 10.424], [2.51, 9.011, 9.683], [3.962, 4.734, 16.746], [5.664, 2.043, 7.492], [4.088, 3.887, 6.551], [4.992, 8.235, 8.551], [1.648, 10.062, 10.586], [6.736, 4.058, 6.131], [1.95, 5.676, 10.837], [9.41, 3.754, 5.948], [4.03, -0.293, 21.614], [9.146, -0.127, 19.426], [2.617, 4.963, 22.099], [2.68, 1.271, 20.043], [2.563, 6.783, 18.012], [9.238, 1.465, 23.579], [9.24, 8.461, 23.58], [5.719, 6.249, 18.309], [1.502, -0.286, 21.814], [6.753, 3.215, 21.814], [1.18, 8.464, 23.626], [9.428, 4.781, 16.606], [10.534, -0.287, 23.206], [1.041, 5.22, 16.112], [2.432, 7.248, 13.032], [2.618, 8.463, 22.1], [5.82, 2.411, 16.48], [9.239, 4.965, 23.581], [0.744, 1.377, 16.442], [8.965, 3.28, 19.384], [6.844, 0.157, 15.17], [7.409, 7.84, 15.106], [7.206, 5.19, 15.627], [5.666, 3.769, 18.913], [4.02, 6.805, 19.499], [4.124, 2.878, 19.583], [9.281, 6.708, 21.622], [3.988, 8.461, 23.572], [9.282, -0.291, 21.623], [1.18, 1.464, 23.627], [1.83, 8.603, 17.583], [5.482, 8.279, 19.681], [5.869, 4.507, 17.142], [6.754, -0.284, 21.814], [4.028, 3.211, 21.616], [1.5, 3.213, 21.811], [5.281, 6.713, 23.201], [7.985, 5.058, 20.01], [7.87, 8.465, 22.107], [2.616, 1.465, 22.099], [8.061, 3.728, 17.64], [6.428, 1.464, 23.628], [3.071, 4.923, 19.793], [5.217, 1.26, 19.679], [2.67, 2.819, 18.045], [5.281, -0.287, 23.2], [10.534, 3.213, 23.205], [1.542, 1.145, 18.4], [8.025, 1.506, 19.954], [1.503, 6.713, 21.813], [6.755, 6.715, 21.816], [2.184, 4.76, 17.695], [5.281, 3.213, 23.2], [6.428, 4.963, 23.628], [10.642, 8.228, 16.367], [8.701, 8.388, 16.547], [8.511, 6.776, 17.705], [7.868, 1.465, 22.106], [3.986, 1.462, 23.57], [3.988, 4.965, 23.571], [1.181, 4.962, 23.626], [10.534, 6.713, 23.205], [4.094, 0.459, 15.526], [7.347, 6.866, 19.366], [4.03, 6.709, 21.615], [10.329, 1.708, 19.187], [8.176, 8.58, 19.981], [9.279, 3.212, 21.623], [7.869, 4.964, 22.108], [6.428, 8.466, 23.627], [4.399, -0.476, 19.526], [9.763, 3.164, 15.424], [10.517, 4.344, 18.308], [1.61, 0.875, 14.137], [2.644, 0.031, 11.778], [3.076, 9.686, 13.975], [3.014, -0.312, 17.903], [9.48, 0.616, 14.458], [3.842, 4.983, 12.434], [5.652, 0.704, 16.207], [2.498, 8.416, 15.645], [5.685, -0.281, 17.617], [1.087, 6.881, 14.811], [8.416, -0.552, 17.615], [2.883, 8.463, 19.901], [0.191, 1.716, 14.778]]}, "run_times": ["melt and quench of 2 cells with the learned potential PET-MAD, 64 runs (158 atoms): 2,080 to 5,128 s each on 4 vCPUs (AMD EPYC, Intel Xeon).", "r²SCAN relaxation, 128 runs (158 atoms): 125 to 677 s each on 16 vCPUs (AMD EPYC, Intel Xeon).", "HSE06 single point, 3 runs (158 atoms): 720 to 1,061 s each on 16 vCPUs (AMD EPYC)."]}